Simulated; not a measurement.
{"formula": "Ti2O(PO4)2·2H2O", "space_group": "P-1", "property": "electronic permittivity and Born charges", "method": {"name": "HSE06 perturbation theory, with the ions held, on the structure from r²SCAN", "program": "dft", "known_error": "In our tests of HSE06 on 19 crystals without moments, the electronic permittivity was typically 2% from the measured one, and at worst 35% too low, but no tested crystal was molecular or hydrogen-bonded."}, "notes": ["The indices and the reflectance, at normal incidence, hold well below the gap and above the vibrations, and the polarisability is by Clausius and Mossotti's relation. A single permittivity is a mean over directions, and the single index and the reflectance follow from the mean electronic permittivity. The principal indices are listed lowest first, and the birefringence is their spread.", "Tensors have x along a and y in the plane of a and b, and a Born tensor is that of the atom at its site's listed position, with a row for each direction of the field. An element's sites are numbered in the structure's order.", "The structure's stability wasn't tested in HSE06.", "The remaining notes are on the crystal's structure and ground state.", "In a wide-gap oxide of Ti, V, Nb, Ta, Mo or W, the gap in r²SCAN is typically 0 to 15% below the measured edge of absorption, by our tests."], "structure": {"cell": {"a": 5.166, "b": 8.725, "c": 9.787, "alpha": 73.41, "beta": 85.64, "gamma": 85.23}, "sites": [["Ti", "2i", 0.0541, 0.3721, 0.3058], ["Ti", "2i", 0.2658, 0.7629, 0.1608], ["H", "2i", 0.1462, 0.852, 0.4621], ["H", "2i", 0.2323, 0.6611, 0.9019], ["H", "2i", 0.4174, 0.5481, 0.8246], ["H", "2i", 0.3731, 0.7898, 0.5605], ["P", "2i", 0.2197, 0.172, 0.068], ["P", "2i", 0.2489, 0.3172, 0.6206], ["O", "2i", 0.0414, 0.7777, 1.0017], ["O", "2i", 0.031, 0.2176, 0.7083], ["O", "2i", 0.2031, 0.225, 0.206], ["O", "2i", 0.1883, 0.8224, 0.5616], ["O", "2i", 0.1912, 0.4952, 0.611], ["O", "2i", 0.2416, 0.5354, 0.2131], ["O", "2i", 0.2446, 0.6012, 0.8308], ["O", "2i", 0.2685, 0.2954, 0.4686], ["O", "2i", 0.2763, 0.9918, 0.1049], ["O", "2i", 0.4388, 0.2583, 0.9686], ["O", "2i", 0.4901, 0.7442, 0.3151]], "relaxed_in": "r²SCAN", "starting_structure": "a measured one from the Crystallography Open Database"}, "values": {"electronic_permittivity": 3.12, "refractive_index": 1.77, "principal_refractive_indices": [1.738, 1.77, 1.79], "birefringence": 0.052, "reflectance_below_the_gap": 0.077, "electronic_polarisability_Å3_per_formula_unit": 20.8, "electronic_permittivity_tensor": [[3.08, 0.03, -0.07], [0.03, 3.18, -0.02], [-0.07, -0.02, 3.1]], "born_charges_e": [{"site": "Ti1", "mean": 4.88, "tensor": [[4.19, 0.22, -0.4], [0.29, 5.38, 0.4], [-0.15, 0.29, 5.08]]}, {"site": "Ti2", "mean": 5.93, "tensor": [[6.04, 0.45, 0.3], [0.47, 6.14, -1.35], [-0.35, -0.72, 5.62]]}, {"site": "H1", "mean": 0.49, "tensor": [[0.36, 0.01, 0.03], [0.01, 0.52, 0.02], [0.14, 0.08, 0.58]]}, {"site": "H2", "mean": 0.64, "tensor": [[0.37, -0.05, -0.09], [-0.17, 0.84, 0.45], [-0.18, 0.47, 0.7]]}, {"site": "H3", "mean": 0.61, "tensor": [[1.03, -0.39, -0.18], [-0.22, 0.47, 0], [-0.13, -0.01, 0.33]]}, {"site": "H4", "mean": 0.55, "tensor": [[0.87, -0.19, 0], [-0.13, 0.42, 0.05], [-0.05, 0.04, 0.36]]}, {"site": "P1", "mean": 4.95, "tensor": [[4.58, 0.19, -0.52], [-0.35, 5.74, 0.97], [0.13, -0.52, 4.54]]}, {"site": "P2", "mean": 4.3, "tensor": [[4.94, -0.48, 0.23], [-0.12, 3.05, -0.18], [0.17, 0.47, 4.91]]}, {"site": "O1", "mean": -2.26, "tensor": [[-2.92, 0.04, -1.29], [0.27, -1.48, -0.21], [-1.26, -0.14, -2.37]]}, {"site": "O2", "mean": -2.06, "tensor": [[-2.81, -0.08, 1.25], [-0.24, -1.11, 0.19], [1.18, -0.08, -2.27]]}, {"site": "O3", "mean": -2.37, "tensor": [[-1.15, 0.22, 0.24], [0.52, -3.44, -2.12], [0.29, -1.51, -2.53]]}, {"site": "O4", "mean": -1.03, "tensor": [[-1.11, -0.19, 0.18], [-0.2, -1.01, 0.22], [0.16, 0.24, -0.98]]}, {"site": "O5", "mean": -1.83, "tensor": [[-1.66, 1.0, 0.28], [0.64, -2.46, -0.27], [0.35, -0.6, -1.37]]}, {"site": "O6", "mean": -2.41, "tensor": [[-1.91, -1.18, 0.72], [-1.15, -3.69, 1.27], [0.77, 1.46, -1.63]]}, {"site": "O7", "mean": -1.19, "tensor": [[-1.49, 0.2, -0.26], [0, -0.99, -0.42], [-0.26, -0.31, -1.1]]}, {"site": "O8", "mean": -2.15, "tensor": [[-1.69, 0.22, -0.51], [0.15, -0.98, -0.17], [-0.96, -0.48, -3.77]]}, {"site": "O9", "mean": -2.51, "tensor": [[-1.12, -0.16, 0.07], [0.04, -5.03, 1.01], [0, 1.31, -1.38]]}, {"site": "O10", "mean": -2.29, "tensor": [[-3.1, -0.02, 1.6], [-0.07, -1.39, -0.03], [1.46, 0.05, -2.39]]}, {"site": "O11", "mean": -2.24, "tensor": [[-3.43, 0.19, -1.65], [0.26, -0.97, 0.18], [-1.29, -0.05, -2.33]]}]}, "ground_state": {"method": "r²SCAN", "program": "dft", "energy_above_hull_meV_per_atom": 0, "magnetic_order": "none"}, "run_times": {"this_property": ["HSE06 single point (38 atoms, 8 k-points): 27 s on 16 vCPUs (Intel Xeon).", "HSE06 DFPT permittivity and Born charges with their ground state (38 atoms, 8 k-points, further k-points of its own for the field's response): 2.9 min on 16 vCPUs (Intel Xeon).", "Together these used 53 vCPU-minutes."]}}